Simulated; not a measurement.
{"formula": "Sr2MnSnO6", "space_group": "Fm-3m", "property": "Mössbauer parameters", "of": {"nucleus": "119Sn"}, "method": {"name": "r²SCAN", "program": "dft", "known_error": "In our tests its isomer shifts missed 27 measured ones by 0.12 mm/s on average, and its splittings were typically a quarter off, and too large for tin(II)."}, "notes": ["The parameters are for atoms at rest. Velocities are for the γ ray of 23.87 keV. They are calculated without the U, on the structure and in the magnetic order that r²SCAN+U gave. The splitting has the sign of eQVzz, for the excited level's tabulated quadrupole moment Q of −132 mb (Stone, IAEA, INDC(NDS)-0833, 2021).", "The hyperfine field rests on the calculated magnetic order, leaves out its orbital and dipolar parts, and isn't given as a value. At Sb in Pd₂MnSb it was 15% too large (Phys. Rev. C 13, OSTI 7362589).", "The isomer shift is against CaSnO₃ or SnO₂, from the density at the nucleus by a straight line that is fitted to the measured shifts of 27 sites. How well it ranks similar crystals hasn't been tested.", "Spin–orbit coupling is left out, which can move the gradients at and beside Sn. In our tests it moved some heavy elements' by next to nothing, and Bi's in Bi₂Se₃ by over half.", "The gradients are those of the magnetic state, whose order, uneven filling of the orbitals or slight distortion can give a site a gradient or an asymmetry that the structure's symmetry forbids.", "The remaining notes are on the crystal's structure and ground state.", "In our tests on oxides, the gap in r²SCAN with a U missed measured ones by 0.5 eV on average, and was about as often too wide as too narrow.", "r²SCAN+U can choose the wrong magnetic order, or give one to a crystal that really has none."], "structure": {"cell": {"a": 7.855}, "sites": [["Sr", "8c", 0.25, 0.25, 0.25], ["Mn", "4a", 0, 0, 0], ["Sn", "4b", 0.5, 0.5, 0.5], ["O", "24e", 0.2416, 0, 0]], "relaxed_in": "r²SCAN+U (U = 1.7 eV on Mn)", "starting_structure": "a calculated one from the Materials Project"}, "values": {"sites": {"Sn": {"isomer_shift_mm_per_s": -0.05, "quadrupole_splitting_mm_per_s": 0.0, "Vzz_1e21_V_per_m2": 0.015, "asymmetry": 0, "Vzz_axis": "along ⟨100⟩ (towards a neighbouring O)", "contact_hyperfine_field_T": null}}}, "ground_state": {"method": "r²SCAN+U", "program": "dft", "energy_above_hull_meV_per_atom": 41, "magnetic_order": "antiferromagnetic"}, "notes_on_the_results": {"notes": ["At Sn the calculation gives a contact hyperfine field of zero.", "By Löwdin's projections, Sn's valence shell holds 0.70 s and 1.52 p electrons, of which the p orbital along the axis of Vzz holds 0.51 electrons, and the two across it 0.51 each on average. These counts move charge from anions to cations, so they compare only between sites with like neighbours, and to about 0.03 electron. In our tests an imbalance of under 0.2 electron followed the gradient poorly. In a few test crystals an s electron was worth about +3.6 mm/s of shift, and a p electron −0.4.", "The structure's symmetry would allow no gradient at Sn, but the magnetic order, or a distortion too slight to be shown, breaks that symmetry."]}, "run_times": {"this_property": ["r²SCAN single point, 2 runs (20 atoms, spin-polarised): 18 s (36 k-points) and 34 s (150 k-points) on 4 vCPUs (Intel Xeon).", "r²SCAN single point with electric field gradients (20 atoms, 150 k-points, spin-polarised): 38 s on 4 vCPUs (Intel Xeon).", "r²SCAN single point (20 atoms, 150 k-points, spin-polarised): 47 s on 4 vCPUs (Intel Xeon).", "Together these used 9.1 vCPU-minutes."]}}